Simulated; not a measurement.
{"material": "amorphous SiO₂/largely crystalline HfO₂ with an oxide layer of 75% Sn and 25% Ga", "family": "dipole layers between amorphous silica and largely crystalline hafnia", "design": {"dopant": "Sn", "codopant": "Ga", "share": 25}, "added_cations_1e14_per_cm2": {"Ga": 1.81, "Sn": 5.44}, "method": "Learned potentials made this structure. NEP89 quenched the two films, and PET-MAD relaxed them, and then, with every mass set to 25 u, melted the middle of the stack at 5000 K, held it at 3200 K for 4.5 ps, cooled it to 1400 K in 9 ps and then to 100 K, and relaxed it. r²SCAN at 500 eV (PAW, Γ point, dipole correction) then relaxed it for up to 12 steps, towards 0.12 eV/Å. Atoms tagged 0 stayed where the potentials put them, and those tagged 2 moved as one body. The undoped stacks' and crystalline oxides' values were calculated beforehand in the DFT code, with the same PAW files. A threshold shift is the vacuum step of a blank, which is the same stack with a layer of HfO₂, less this stack's.", "check_against_measurements": "This method missed its check: for six elements, differences between mean shifts were 0.32 V off, where 0.25 was allowed and predicting no change gives 0.44. That supports a large change's direction, and not its size. The other quantities are unchecked. No measured shift was compared for Ga. No measured shift was compared for Sn.", "limits": "There is no silicon channel, gate metal or fixed charge, and the layer was put at the interface by hand. The potentials have no explicit long-range electrostatics. PET-MAD's energies favour large dipoles more than r²SCAN's do, so it probably exaggerates differences between layers. The slab's free faces can set its gap. The melt's height is fixed by an assumed volume for each oxide, which the added thickness mostly repeats.", "note": "This is one small glass. Its step scatters from glass to glass by 0.6 to 1.2 V, depending on the layer, so only the mean of many is a prediction. A state's shares are as the DFT code divides it among the atoms, and another division would give other shares.", "zero_of_the_shifts": "The blank only adds HfO₂ to HfO₂, which should shift nothing, yet its vacuum step lies 0.26 ± 0.05 V from that of the stack with no layer, for an unknown cause. So the zero of these shifts is unsure by about that much, and those from the blank were mostly more negative than the measured ones.", "threshold_shift_of_all_cells_V": {"mean": 0.114, "standard_error": 0.069, "cells": 120, "mean_from_the_stack_with_no_layer": 0.375}, "r2SCAN": {"vacuum_step_hafnia_less_silica_eV": -1.864, "slab_gap_eV": 2.39, "highest_filled_state_shares": {"O": 0.94, "Si": 0.0, "Hf": 0.05, "Ga": 0.0, "Sn": 0.0}, "lowest_empty_state_shares": {"O": 0.55, "Si": 0.0, "Hf": 0.03, "Ga": 0.01, "Sn": 0.41}, "threshold_shift_V": 0.774, "largest_force_left_eV_per_angstrom": 0.105, "dopants": {"Ga": {"effective_coordination_number": 3.83, "oxygen_bond_angstrom": 1.831, "share_of_its_oxygens_on_Si": 0.12, "share_of_its_oxygens_on_Hf": 0.38}, "Sn": {"effective_coordination_number": 4.79, "oxygen_bond_angstrom": 2.019, "share_of_its_oxygens_on_Si": 0.05, "share_of_its_oxygens_on_Hf": 0.73}}, "Si_O_Si_bridges": 47, "oxygens_on_one_Si": 2, "O_O_bonds": 0}, "structure_from_the_learned_potentials": {"cell_angstrom": [10.5, 10.5, 29.0], "elements": "O O O Si O O Si Si O O O O O O Si O O Si Si O O O Si O O Si Si Si Si O O O Si Si O O O O O O O O O Si O Si O O O O O O Si Si Si O Si O Si O Si O O Si O Si Si O O O O O O O Hf Hf O O O Hf O O O Hf O Hf Hf O O O O Hf O Hf O O Hf O Hf O Hf O O Hf O Hf O O O O O O Hf O O O O Hf Hf Hf O O O O O Hf O Hf O O O Hf Hf Hf O O Hf O Hf O O O O O O O Ga O O Sn Sn Sn Sn O O O O O O O Sn Ga O O Sn O O", "tags": "01010100010011000111100111110000001010000111001100110011100000001111001121211112211112222111111121111222212212222111221122211112121121122122112111111111111111111111111", "positions_angstrom": [[1.491, 1.993, 8.625], [2.208, 4.185, 9.974], [9.067, 2.102, 5.119], [5.198, 8.305, 11.538], [9.126, 8.83, 7.277], [0.874, 7.998, 11.837], [10.117, 4.784, 8.001], [3.852, 3.66, 6.288], [1.049, 8.034, 7.343], [5.027, 8.446, 9.949], [8.272, 7.332, 5.276], [5.706, 0.946, 7.846], [7.321, 2.183, 9.525], [0.357, 10.112, 8.903], [5.2, 6.271, 6.903], [8.322, 10.027, 5.081], [3.523, 3.583, 7.848], [0.676, 1.015, 9.64], [2.024, 4.348, 11.577], [0.453, 4.285, 11.972], [8.775, 8.927, 11.565], [2.605, 4.09, 5.376], [10.39, 8.672, 8.279], [1.561, 0.872, 11.008], [9.291, 6.302, 11.588], [8.407, 2.189, 10.734], [7.589, 10.007, 11.239], [9.653, 4.774, 11.157], [1.323, 4.971, 5.75], [8.034, 4.657, 5.473], [4.728, 7.453, 5.897], [4.507, 6.543, 8.35], [7.152, 0.854, 8.597], [3.943, 8.838, 6.193], [2.557, 7.556, 9.866], [4.949, 4.838, 6.198], [9.995, 4.771, 9.577], [9.481, 3.463, 7.297], [6.614, 1.457, 5.4], [8.233, 0.871, 7.378], [0.058, 4.29, 5.011], [7.385, 10.096, 9.611], [2.762, 3.067, 12.246], [3.87, 7.87, 8.976], [1.112, 4.947, 7.378], [1.286, 8.006, 5.731], [9.818, 1.755, 10.084], [3.676, 2.019, 10.072], [4.82, 10.1, 5.766], [6.773, 6.34, 7.164], [8.493, 3.662, 11.406], [10.036, 7.756, 9.558], [9.26, 3.594, 5.68], [5.319, 1.043, 6.256], [2.753, 2.941, 9.084], [10.092, 9.088, 14.51], [2.968, 1.596, 11.504], [9.29, 6.03, 7.361], [9.034, 8.709, 5.652], [0.013, 8.662, 5.003], [8.076, 6.075, 6.28], [2.578, 8.879, 5.342], [1.52, 6.485, 5.253], [8.101, 0.973, 5.755], [6.145, 9.613, 11.947], [2.374, 7.4, 11.476], [9.856, 7.771, 11.167], [3.635, 8.241, 12.134], [3.565, 8.89, 7.772], [4.25, 2.17, 5.86], [3.748, 0.516, 12.357], [7.979, 0.995, 11.772], [6.971, 5.42, 23.291], [7.928, 2.192, 18.38], [4.258, 5.657, 23.391], [1.508, 10.396, 18.252], [3.087, 0.726, 19.621], [9.9, 3.696, 19.168], [0.13, 5.818, 17.925], [4.375, 1.755, 23.43], [8.282, 0.306, 23.433], [0.13, 7.245, 20.104], [7.856, 0.461, 16.104], [1.637, 7.007, 18.351], [8.243, 7.259, 18.942], [7.04, 7.348, 22.604], [1.476, 3.613, 21.822], [5.337, 7.37, 23.824], [0.056, 3.538, 23.41], [6.316, 0.04, 19.812], [2.893, 3.647, 15.409], [9.212, 5.59, 19.704], [4.876, 3.547, 19.636], [4.224, 5.662, 19.629], [8.444, 1.347, 21.06], [2.982, 1.628, 16.918], [9.633, 9.128, 23.226], [2.95, 8.943, 18.194], [3.243, 2.512, 18.885], [3.114, 9.87, 14.982], [9.66, 1.72, 19.432], [8.099, 8.106, 23.997], [8.386, 6.23, 21.46], [9.249, 5.157, 22.984], [5.766, 2.004, 21.997], [6.503, 3.692, 18.344], [2.789, 2.164, 22.349], [4.969, 5.444, 21.576], [8.903, 10.374, 18.447], [2.404, 5.07, 22.828], [3.053, 0.046, 23.59], [8.558, 9.061, 21.516], [6.46, 3.926, 21.842], [0.991, 1.876, 18.37], [3.356, 9.463, 21.307], [2.475, 6.646, 20.249], [10.332, 6.817, 23.47], [4.248, 8.984, 23.06], [3.687, 5.494, 15.975], [9.258, 9.637, 16.314], [4.706, 3.705, 23.905], [5.566, 0.065, 23.55], [8.094, 3.344, 22.889], [10.323, 3.399, 15.87], [4.855, 7.542, 19.555], [4.589, 9.402, 19.631], [7.469, 4.2, 20.194], [9.46, 1.849, 22.767], [6.036, 7.058, 12.105], [0.281, 0.4, 23.378], [0.491, 10.27, 20.006], [7.134, 6.6, 17.094], [6.902, 0.164, 21.925], [9.421, 8.742, 19.62], [1.357, 1.45, 13.961], [2.952, 7.398, 23.286], [1.762, 0.268, 21.857], [5.405, 1.939, 17.693], [1.368, 6.875, 22.079], [5.873, 8.819, 21.657], [0.402, 1.938, 21.252], [0.057, 5.092, 21.388], [0.91, 8.844, 22.193], [2.35, 3.784, 20.061], [3.026, 5.377, 17.993], [5.412, 1.326, 14.545], [4.642, 10.383, 13.785], [0.7, 0.298, 16.324], [4.296, 5.858, 14.161], [1.384, 2.287, 15.778], [4.585, 2.433, 15.847], [4.093, 8.64, 16.334], [6.889, 0.494, 17.847], [7.366, 6.114, 15.125], [5.32, 8.799, 14.541], [5.188, 6.964, 16.443], [2.545, 7.227, 16.296], [5.311, 4.172, 16.492], [5.938, 5.627, 18.519], [7.956, 8.297, 16.602], [1.228, 10.069, 14.417], [9.887, 4.23, 17.348], [8.157, 4.864, 17.586], [5.315, 9.678, 17.574], [5.948, 6.882, 14.085], [2.501, 5.858, 11.943], [0.295, 8.693, 17.863]]}, "structure_after_r2SCAN": {"cell_angstrom": [10.5, 10.5, 29.0], "elements": "O O O Si O O Si Si O O O O O O Si O O Si Si O O O Si O O Si Si Si Si O O O Si Si O O O O O O O O O Si O Si O O O O O O Si Si Si O Si O Si O Si O O Si O Si Si O O O O O O O Hf Hf O O O Hf O O O Hf O Hf Hf O O O O Hf O Hf O O Hf O Hf O Hf O O Hf O Hf O O O O O O Hf O O O O Hf Hf Hf O O O O O Hf O Hf O O O Hf Hf Hf O O Hf O Hf O O O O O O O Ga O O Sn Sn Sn Sn O O O O O O O Sn Ga O O Sn O O", "tags": "01010100010011000111100111110000001010000111001100110011100000001111001121211112211112222111111121111222212212222111221122211112121121122122112111111111111111111111111", "positions_angstrom": [[1.491, 1.993, 8.625], [2.189, 4.196, 9.972], [9.067, 2.102, 5.119], [5.109, 8.38, 11.61], [9.126, 8.83, 7.277], [0.802, 7.967, 11.827], [10.117, 4.784, 8.001], [3.852, 3.66, 6.288], [1.049, 8.034, 7.343], [5.004, 8.39, 10.006], [8.272, 7.332, 5.276], [5.706, 0.946, 7.846], [7.312, 2.181, 9.528], [0.364, 10.103, 8.922], [5.2, 6.271, 6.903], [8.322, 10.027, 5.081], [3.523, 3.583, 7.848], [0.669, 1.019, 9.64], [2.0, 4.398, 11.569], [0.431, 4.36, 11.968], [8.746, 8.925, 11.561], [2.605, 4.09, 5.376], [10.39, 8.672, 8.279], [1.54, 0.903, 11.024], [9.204, 6.302, 11.555], [8.402, 2.182, 10.732], [7.563, 10.006, 11.235], [9.613, 4.784, 11.147], [1.323, 4.971, 5.75], [8.034, 4.657, 5.473], [4.728, 7.453, 5.897], [4.507, 6.543, 8.35], [7.152, 0.854, 8.597], [3.943, 8.838, 6.193], [2.526, 7.582, 9.858], [4.949, 4.838, 6.198], [9.98, 4.763, 9.574], [9.481, 3.463, 7.297], [6.614, 1.457, 5.4], [8.233, 0.871, 7.378], [0.058, 4.29, 5.011], [7.377, 10.095, 9.605], [2.701, 3.108, 12.27], [3.86, 7.865, 8.986], [1.112, 4.947, 7.378], [1.286, 8.006, 5.731], [9.808, 1.763, 10.065], [3.662, 2.05, 10.1], [4.82, 10.1, 5.766], [6.773, 6.34, 7.164], [8.479, 3.651, 11.411], [10.006, 7.75, 9.541], [9.26, 3.594, 5.68], [5.319, 1.043, 6.256], [2.743, 2.954, 9.086], [9.63, 9.358, 14.772], [2.931, 1.65, 11.522], [9.29, 6.03, 7.361], [9.034, 8.709, 5.652], [0.013, 8.662, 5.003], [8.076, 6.075, 6.28], [2.578, 8.879, 5.342], [1.52, 6.485, 5.253], [8.101, 0.973, 5.755], [6.128, 9.636, 11.933], [2.323, 7.444, 11.471], [9.802, 7.759, 11.143], [3.523, 8.353, 12.141], [3.565, 8.89, 7.772], [4.25, 2.17, 5.86], [3.702, 0.606, 12.431], [7.993, 0.985, 11.769], [6.512, 5.703, 23.568], [7.459, 2.461, 18.66], [3.8, 5.94, 23.668], [1.046, 10.676, 18.529], [2.616, 1.02, 19.883], [9.421, 3.965, 19.436], [-0.333, 6.082, 18.209], [3.916, 2.038, 23.708], [7.824, 0.589, 23.71], [-0.327, 7.526, 20.381], [7.413, 0.765, 16.37], [1.161, 7.277, 18.641], [7.79, 7.521, 19.223], [6.581, 7.631, 22.882], [1.018, 3.896, 22.099], [4.878, 7.653, 24.101], [-0.402, 3.821, 23.687], [5.853, 0.308, 20.064], [2.418, 3.93, 15.676], [8.741, 5.853, 19.993], [4.41, 3.833, 19.899], [3.78, 5.96, 19.908], [7.978, 1.63, 21.338], [2.525, 1.891, 17.185], [9.174, 9.411, 23.503], [2.488, 9.225, 18.467], [2.776, 2.809, 19.151], [2.662, 10.048, 15.164], [9.19, 1.992, 19.712], [7.64, 8.389, 24.275], [7.927, 6.513, 21.737], [8.79, 5.44, 23.262], [5.307, 2.287, 22.275], [6.045, 3.971, 18.614], [2.33, 2.447, 22.626], [4.51, 5.728, 21.853], [8.454, 10.653, 18.716], [1.946, 5.353, 23.105], [2.595, 0.33, 23.867], [8.099, 9.344, 21.793], [6.002, 4.209, 22.12], [0.518, 2.156, 18.614], [2.897, 9.752, 21.582], [2.028, 6.934, 20.529], [9.873, 7.1, 23.748], [3.789, 9.267, 23.337], [3.201, 5.782, 16.243], [8.782, 9.917, 16.587], [4.247, 3.988, 24.182], [5.108, 0.348, 23.828], [7.635, 3.628, 23.166], [9.876, 3.682, 16.14], [4.406, 7.84, 19.807], [4.117, 9.693, 19.903], [7.006, 4.484, 20.471], [9.001, 2.132, 23.044], [5.826, 7.146, 12.364], [-0.178, 0.683, 23.655], [0.028, 10.558, 20.277], [6.66, 6.889, 17.383], [6.444, 0.448, 22.202], [8.958, 9.011, 19.897], [0.999, 1.71, 14.249], [2.493, 7.681, 23.563], [1.303, 0.551, 22.134], [4.958, 2.229, 17.946], [0.91, 7.158, 22.356], [5.414, 9.102, 21.934], [-0.062, 2.224, 21.527], [-0.405, 5.369, 21.659], [0.452, 9.127, 22.471], [1.876, 4.059, 20.329], [2.574, 5.669, 18.273], [4.894, 1.565, 14.846], [4.215, 10.596, 14.054], [0.246, 0.564, 16.586], [3.831, 6.178, 14.441], [0.924, 2.559, 16.065], [4.112, 2.719, 16.121], [3.625, 8.907, 16.604], [6.425, 0.77, 18.103], [6.903, 6.413, 15.416], [4.931, 9.048, 14.789], [4.702, 7.244, 16.763], [2.065, 7.516, 16.572], [4.831, 4.461, 16.757], [5.489, 5.9, 18.802], [7.462, 8.614, 16.927], [0.762, 10.339, 14.698], [9.414, 4.503, 17.62], [7.685, 5.135, 17.831], [4.816, 9.998, 17.821], [5.513, 7.134, 14.31], [2.518, 5.897, 11.915], [-0.175, 8.972, 18.144]]}, "run_times": ["melt and quench of 2 cells with the learned potential PET-MAD, 64 runs (167 atoms): 2,105 to 6,058 s each on 4 vCPUs (AMD EPYC, Intel Xeon).", "r²SCAN relaxation, 128 runs (167 atoms): 113 to 1,350 s each on 16 vCPUs (AMD EPYC, Intel Xeon).", "HSE06 single point, 4 runs (167 atoms): 551 to 1,048 s each on 16 vCPUs (Intel Xeon)."]}